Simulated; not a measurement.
{"formula": "Sb3O4F", "space_group": "P2/c", "property": "electric field gradients and quadrupole couplings", "method": {"name": "r²SCAN", "program": "dft", "known_error": "In our tests on 74 crystals, 83 quadrupole couplings of various elements lay typically 10% from the measured ones, and within 25% four times in five, though small ones can be far off."}, "notes": ["The gradients are for atoms at rest. Vzz is the tensor's principal value of largest size. A coupling is the size of eQVzz/h, for the isotope's tabulated quadrupole moment Q (Stone, IAEA, INDC(NDS)-0833, 2021). A site's number counts its element's sites in the structure's order.", "Spin–orbit coupling is left out, which can move the gradients at and beside Sb. In our tests it moved some heavy elements' by next to nothing, and Bi's in Bi₂Se₃ by over half.", "The remaining notes are on the crystal's structure and ground state.", "The gap in r²SCAN is typically 20 to 30% too narrow, by our tests."], "caution": "Some of these results are doubtful; see the notes after them.", "structure": {"cell": {"a": 9.475, "b": 5.047, "c": 5.517, "beta": 89.67}, "sites": [["Sb", "2e", 0, 0.1892, 0.25], ["Sb", "4g", 0.3145, 0.2779, 0.6532], ["O", "4g", 0.1177, 0.095, 0.5862], ["O", "4g", 0.2397, 0.4344, 0.9533], ["F", "2f", 0.5, 0.4359, 0.25]], "relaxed_in": "r²SCAN", "starting_structure": "a calculated one from the Materials Project"}, "values": {"sites": {"Sb1": {"Vzz_1e21_V_per_m2": -35.2, "asymmetry": 0.24, "Vzz_axis": "along b", "isotope": "121Sb", "quadrupole_coupling_size_MHz": 462, "highest_NQR_line_MHz": 137}, "Sb2": {"Vzz_1e21_V_per_m2": -39.0, "asymmetry": 0.47, "Vzz_axis": "at 43° to its shortest bond (to O)", "isotope": "121Sb", "quadrupole_coupling_size_MHz": 512, "highest_NQR_line_MHz": 148}, "O1": {"Vzz_1e21_V_per_m2": -9.1, "asymmetry": 0.56, "isotope": "17O", "quadrupole_coupling_size_MHz": 5.63, "highest_NQR_line_MHz": 1.6}, "O2": {"Vzz_1e21_V_per_m2": 10.2, "asymmetry": 0.5, "isotope": "17O", "quadrupole_coupling_size_MHz": 6.29, "highest_NQR_line_MHz": 1.81}, "F": {"Vzz_1e21_V_per_m2": -4.76, "asymmetry": 0.8}}}, "ground_state": {"method": "r²SCAN", "program": "dft", "energy_above_hull_meV_per_atom": 15, "magnetic_order": "none"}, "notes_on_the_results": {"notes": ["By Löwdin's projections, Sb1's p orbital along the axis of Vzz holds 0.79 electrons, and the two across it 0.51 each on average; Sb2's p orbital along the axis of Vzz holds 0.85 electrons, and the two across it 0.51 each on average. These counts move charge from anions to cations, so they compare only between sites with like neighbours, and to about 0.03 electron. In our tests such counts followed large changes of a gradient, but not always those of about 10%.", "Where the asymmetry is near 1, Vzz's sign and axis say little.", "The remaining notes are on the crystal's structure and ground state.", "Learned potentials relaxed some other structures of this formula and put them higher, and DFT didn't calculate them, so one may still be lower."]}, "run_times": {"this_property": ["r²SCAN single point with electric field gradients (16 atoms, 150 k-points): 8 s on 16 vCPUs (AMD EPYC).", "r²SCAN single point (16 atoms, 150 k-points): 11 s on 16 vCPUs (AMD EPYC).", "Together these used 5.1 vCPU-minutes."]}}